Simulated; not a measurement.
{"formula": "Mn3Ge", "space_group": "Pm-3m", "property": "surface energy and work function", "of": {"face": "(1 1 0)", "terminations": ["MnGe, with 2 Mn at 1.36 Å beneath it as cut", "2 Mn, with MnGe at 1.36 Å beneath it as cut"]}, "method": {"name": "r²SCAN on a slab", "program": "dft", "known_error": "In our r²SCAN tests on four faces of Fe and Ni, work functions were 0.25 to 1.0 eV too low, and Fe's mean surface energy matched measurement; other magnets' are untested."}, "notes": ["The slab was started in the crystal's magnetic order, and no other was tried at the face.", "The surface stress is rough: in our test on one face of a metal, it went from 0.8 to 1.9 N/m with the mesh and the thickness.", "The moments are sizes, for each element's outermost atoms, however deep those lie. Each is within a sphere whose radius is about 0.4 of its atom's shortest bond, so a change in that bond at the face changes the value by that alone.", "The cut breaks 29.5 Mn–Ge (2.63 to 2.74 Å) and 29.5 Mn–Mn (2.64 to 2.73 Å) bonds per nm², for the two new faces together.", "The slab's two sides differ, so its energy and stress are their means, and any pair of numbers is in the order of the terminations.", "The slab is bare and stoichiometric. A learned potential (PET-OMat) chose its cut and starting positions, from which r²SCAN relaxed it, with its middle held. A reconstruction may have been missed, and no other thickness was tried.", "The remaining notes are on the crystal's structure and ground state.", "A real form can lie above another if it is made at high pressure or temperature. DFT can also misrank two forms, as r²SCAN puts rutile above anatase, and hcp Co above bcc.", "A non-collinear magnetic order, of which none was calculated, may be lower.", "r²SCAN can give a metal moments that are too large, or that the real one lacks, and can choose the wrong order.", "r²SCAN's large moments on Mn made several metals' volumes over 5% too large in our tests."], "caution": "The crystal's structure or ground state is in some doubt; see the notes after the results.", "structure": {"cell": {"a": 3.809}, "sites": [["Mn", "3c", 0, 0.5, 0.5], ["Ge", "1a", 0, 0, 0]], "relaxed_in": "r²SCAN", "starting_structure": "a calculated one from the Materials Project", "slab": {"atoms": 32, "thickness_A": 10.9, "surface_cell": {"a": 5.43, "b": 7.51, "gamma": 90.0}}}, "values": {"mean_surface_energy_J_per_m2": 1.57, "work_function_eV": [4.01, 3.79], "mean_tensile_surface_stress_averaged_over_directions_N_per_m": 0.9, "outer_atoms_move_out_from_slab_middle_A": [{"Ge": -0.05, "Mn": 0.17}, {"Mn": 0.04}], "moment_within_spheres_of_topmost_atoms_μB": [{"Mn": 4.16}, {"Mn": 3.97}], "their_moment_within_spheres_in_the_crystal_μB": [{"Mn": 3.51}, {"Mn": 3.32}]}, "ground_state": {"method": "r²SCAN", "program": "dft", "energy_above_hull_meV_per_atom": 21, "magnetic_order": "antiferromagnetic"}, "notes_on_the_results": {"notes": ["Another cut of this face gives 1.61 J/m².", "The remaining notes are on the crystal's structure and ground state.", "Another structure of this formula, one from our own calculations in space group I4/mmm, lies 15 meV per atom below the crystal.", "In its magnetic order, a distortion strains the crystal by up to 1.4% and shifts atoms by up to 0.07 Å, which is averaged out in the structure that is given."]}, "run_times": {"this_property": ["The learned potential PET-OMat, first guess at the structure, which DFT may not use (8 atoms): 10 s on 4 vCPUs (Intel Xeon).", "The learned potential PET-OMat, screening and relaxations of candidate slabs, 3 runs (at most 96 atoms): from 34 s (1 face) to 56 s (8 faces) on 16 vCPUs, summing to 2.2 min.", "r²SCAN relaxation in a fixed cell, 5 runs (spin-polarised, cell with vacuum): from 31 s (16 atoms, 100 k-points, 5 steps) to 2.2 min (32 atoms, 35 k-points, 6 steps) on 16 vCPUs (AMD EPYC), summing to 7.1 min.", "r²SCAN single point (40 atoms, 60 k-points, spin-polarised, cell with vacuum): 6 s on one H100 GPU.", "r²SCAN single point, 3 runs (8 atoms, spin-polarised): from 48 s (2,025 k-points) to 5.6 min (1,800 k-points) on 4 vCPUs (Intel Xeon), summing to 8.9 min.", "r²SCAN single point, 4 runs (spin-polarised, cell with vacuum): from 26 s (16 atoms, 225 k-points) to 2.4 min (32 atoms, 80 k-points) on 16 vCPUs (AMD EPYC), summing to 5.9 min.", "Together these used 4.7 vCPU-hours and 6 s of an H100.", "These runs were for 5 cuts of its faces together."]}}